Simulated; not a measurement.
{"formula": "SrPdCuSn2", "space_group": "I-4m2", "property": "orbital make-up of the electronic states", "method": {"name": "r²SCAN, with Löwdin's projections of the states", "program": "our DFT code", "known_error": "In our tests on 61 crystals, our DFT code and VASP agreed within 0.05 eV on a centre and 1 point on a share nine times in ten, but another choice of orbitals often changes a share by 10 to 60% of itself, and typically moves a centre by 0.1 eV, or by 0.3 for an early metal's d and 0.7 for a metal's p."}, "notes": ["Our DFT code projects the states on free atoms' orbitals, made orthogonal by Löwdin's method, and our own script averages over energy, so counts and shares are approximate.", "A shell's centre is the mean energy of the middle 80% of its filled states, over all its element's atoms, and its marks are the means around their 10% and 90% points. Its count includes its share of the bonds, so a formally empty shell has one too.", "Energies are from the Fermi level, and states are counted down to −12 eV, or −17 for Sn 5s and Sn 5p. A shell may have gaps between its marks, so its centre is a mean and needn't be a level. Weight in a distant band can pull a mark far out, and the centre too.", "Densities of states are of both spins, and are converged to about 5%, except beside narrow peaks and in dips. Those at the Fermi level are averaged over about 0.1 eV, so beside a steep edge they take in its tail.", "The rest of the states lies in shells that aren't named, such as most elements' outer s, or in no orbital, as between the atoms. Most metals' empty p shells aren't projected on, so their neighbours' counts and shares take in part of that weight.", "The empty d shell of Sr is projected on for the shares, and not for the counts.", "The d shell of Sr is wide enough to take in part of the neighbours' states, so its weight at the Fermi level can be too high.", "These states are calculated without spin–orbit coupling, which would split Sn 5p."], "values": {"filled_shells": {"Pd 4d": {"electrons_per_atom": 9.4, "centre_eV": -3.19, "lower_mark_eV": -4.3, "upper_mark_eV": -1.7}, "Cu 3d": {"electrons_per_atom": 9.8, "centre_eV": -3.05, "lower_mark_eV": -3.7, "upper_mark_eV": -2.4}, "Sn 5s": {"electrons_per_atom": 1.5, "centre_eV": -7.52, "lower_mark_eV": -9.1, "upper_mark_eV": -2.1}, "Sn 5p": {"electrons_per_atom": 3.2, "centre_eV": -2.63, "lower_mark_eV": -5.2, "upper_mark_eV": -0.4}}, "states_at_the_fermi_level_per_eV_per_atom": 0.45, "mean_states_per_eV_per_atom_in_ranges_from_the_fermi_level": {"−1.5 to 0 eV": 0.54, "−0.3 to 0 eV": 0.49, "0 to 0.3 eV": 0.4, "0 to 1.5 eV": 0.32}, "shares_at_the_fermi_level_percent": {"Sn 5p": 47, "Sr 4d": 21, "Pd 4d": 13, "Cu 3d": 6, "Sn 5s": 5, "the rest": 8}, "states_at_the_fermi_level_per_eV_per_atom_of_its_element": {"Sr 4d": 0.48, "Pd 4d": 0.29, "Cu 3d": 0.13, "Sn 5s": 0.053, "Sn 5p": 0.53}}, "structure": {"cell": {"a": 4.624, "c": 10.868}, "sites": [["Sr", "2a", 0, 0, 0], ["Pd", "2c", 0, 0.5, 0.25], ["Cu", "2d", 0, 0.5, 0.75], ["Sn", "4e", 0, 0, 0.3656]], "relaxed_in": "r²SCAN", "starting_structure": "a calculated one from the Alexandria database"}, "ground_state": {"method": "r²SCAN", "program": "our DFT code", "energy_above_hull_meV_per_atom": 48, "magnetic_order": "none"}, "notes_on_the_results": {"notes": ["Within 1.5 eV of the Fermi level the density of states, per eV and atom and averaged over about 0.1 eV, is highest (0.81) at the lower end of that range. Within 1.5 eV of the Fermi level it is lowest (0.22) at the upper end of that range."]}, "run_times": {"this_property": ["Our DFT code, r²SCAN single point with density of states, 2 runs (5 atoms, 8×8×8 k-mesh, 16×16×16 k-mesh for the density of states): 72 to 83 s each on 4 vCPUs (AMD EPYC).", "Of these, the runs added for the analysis of the shells (methods run: r²SCAN) used 4.8 vCPU-minutes.", "Of these, the runs added for the analysis of the Fermi level (methods run: r²SCAN) used 5.5 vCPU-minutes.", "A calculation may also rest on runs that weren't added for it."]}}